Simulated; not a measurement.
{"formula": "Nd7VO4Se8", "space_group": "Pbam", "property": "magnetic ordering temperature, exchange couplings and magnons", "method": {"name": "r²SCAN fit to collinear orders' energies, with a classical Monte Carlo", "program": "Our DFT code and UppASD 6.0.2", "known_error": "On insulators in our tests, it came within a quarter of the measured ordering temperature for 8 of 17, and was mostly too high."}, "notes": ["These values belong to the calculated collinear order, which may well not be the real one, and another order would have others.", "The couplings are from the energies of collinear orders, with the relaxed crystal held. 9 runs were made, in cells of up to 80 atoms. The k-meshes have 10 to 24 points.", "The Curie–Weiss temperature is much rougher than an ordering temperature, and can have the wrong sign where couplings compete.", "A coupling's neighbours are the number of such pairs that an atom of its first site has, on average.", "With the same couplings, quantum spins S would have mean-field and Curie–Weiss temperatures (S + 1)/S times as large as these classical ones.", "The remaining notes are on the crystal's structure and ground state.", "Nd is calculated as trivalent, with its 4f electrons held in the core, so their moment and levels are left out. Its PAW file is pslibrary's, regenerated with an added f projector that was set by agreement with VASP.", "r²SCAN can choose the wrong magnetic order, or give one to a crystal that really has none."], "caution": "Some of these results are doubtful; see the notes after them.", "values": {"curie_temperature_without_4f_moments_K": null, "mean_field_temperature_without_4f_moments_K": 28, "curie_weiss_temperature_without_4f_moments_K": 28, "model_keeps_the_order": true, "magnon_bandwidth_meV": 15, "spin_wave_stiffness_meV_Å2": 2.4, "exchange_stiffness_pJ_per_m": 0.0, "mean_spins_with_what_they_induce_μB": {"V": 2.0}, "chief_couplings": [{"pair": "V–V", "distance_Å": 4.03, "neighbours": 2, "J_meV": 3.67}, {"pair": "V–V", "distance_Å": 10.68, "neighbours": 4, "J_meV": 0.0}]}, "structure": {"cell": {"a": 14.449, "b": 15.727, "c": 4.035}, "sites": [["Nd", "2a", 0, 0, 0], ["Nd", "4g", 0.2098, 0.3822, 0], ["Nd", "4h", 0.0066, 0.3117, 0.5], ["Nd", "4h", 0.2194, 0.1635, 0.5], ["V", "2c", 0, 0.5, 0], ["O", "4g", 0.0446, 0.3836, 0], ["O", "4h", 0.1722, 0.3121, 0.5], ["Se", "4g", 0.0696, 0.1731, 0], ["Se", "4g", 0.1566, 0.7351, 0], ["Se", "4h", 0.1176, 0.531, 0.5], ["Se", "4h", 0.1455, 0.9719, 0.5]], "relaxed_in": "r²SCAN", "starting_structure": "a measured one from the Crystallography Open Database"}, "ground_state": {"method": "r²SCAN", "program": "our DFT code", "energy_above_hull_meV_per_atom": 0, "magnetic_order_without_4f_moments": "ferromagnetic", "kind_of_order_is_decided_in_this_method": false}, "notes_on_the_results": {"notes": ["They are fitted to E = −Σ J e·e over pairs of unit vectors, so a positive J favours parallel spins. There are 2 couplings, out to 10.7 Å, which take in those of longer bonds. The fit has no separate term for one bond within that reach, at 8.07 Å, so its coupling is either missing or taken in by others. The model lacks a coupling between spins two steps apart along a row of neighbours, at 8.1 Å, which no order in a merely doubled cell can show. The fit misses the energies by 0.01 meV per spin, where those energies span 7.4 meV per spin. The 4f spins of Nd are left out, since those electrons are held in the core. So these results are for the other spins alone. In the real crystal the 4f spins couple to those, which can change the order, its temperature and its magnons, most where the other spins' own couplings are weak.", "All of one atom's couplings add up to: V +7.35 meV.", "In the model this order is stable against every small turn, so no spiral, canting or other order lies lower. But the coupling that the model lacks, two steps along a row, can turn such an order into a spiral, and usually lowers the ordering temperature. So a spiral isn't ruled out for the crystal.", "In a classical Monte Carlo (UppASD) it orders at 1.7 K, against 28 K in mean field. Its couplings of over a twentieth of the strongest join the spins only into chains. The Monte Carlo's figure then rests on what little holds the order together, and on the shape of the sample that was simulated, so it isn't given as a value. Whether and where the real crystal orders would also depend on quantum fluctuations and on the anisotropy, which is left out.", "The magnons are from linear spin-wave theory without anisotropy. Their stiffness is the geometric mean of three principal values that run from 0.45 to 60 meV Å².", "The remaining notes are on the crystal's structure and ground state.", "The magnetic order is undecided, since the lowest states are too close to rank with confidence.", "Without a U, the gap in r²SCAN of a compound with moments on an open d shell can be several times too narrow."]}, "run_times": {"this_property": ["Our DFT code, r²SCAN single point, 9 runs (spin-polarised): from 58 s to 3.6 min (both of those: 80 atoms, 10 k-points) on 16 vCPUs (Intel Xeon), summing to 19 min.", "UppASD, classical Heisenberg Monte Carlo temperature scan with the model's ground state and spin waves (2 spins and 6 couplings per cell, supercells of some thousands of spins): 19 s on 16 vCPUs (AMD EPYC).", "Together these used 5.2 vCPU-hours."]}}